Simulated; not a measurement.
{"formula": "Cs2KRhOF5", "space_group": "I4mm", "property": "band gap", "method": {"name": "HSE06, without phonons or spin–orbit coupling", "program": "dft", "known_error": "In our one test on a magnet of a 4d or 5d metal HSE06's gap was about 2 eV wider than the measured one, and in 44 magnetic insulators of 3d metals it missed by 0.7 eV on average."}, "notes": ["An atomic sphere holds only a third to three quarters of a 4d or 5d ion's spin.", "The remaining notes are on the crystal's structure and ground state.", "r²SCAN can choose the wrong magnetic order, or give one to a crystal that really has none."], "caution": "The crystal's structure or ground state is in some doubt; see the notes after the results.", "values": {"band_gap_eV": 2.06, "gap_type": null, "least_direct_gap_eV": null, "sizes_of_the_largest_moments_within_atomic_spheres_μB": {"O": 0.5, "Rh": 0.29}}, "structure": {"cell": {"a": 6.412, "c": 9.067}, "sites": [["Cs", "4b", 0, 0.5, 0], ["K", "2a", 0, 0, 0.2475], ["Rh", "2a", 0, 0, 0.7569], ["O", "2a", 0, 0, 0.9588], ["F", "2a", 0, 0, 0.5299], ["F", "8c", 0.218, 0.218, 0.7504]], "relaxed_in": "r²SCAN", "starting_structure": "a calculated one from the Open Quantum Materials Database"}, "ground_state": {"method": "r²SCAN", "program": "dft", "energy_above_hull_meV_per_atom": 51, "band_gap_eV": 0.43, "magnetic_order": "ferromagnetic", "kind_of_order_is_decided_in_this_method": false}, "notes_on_the_results": {"notes": ["Whether the gap is direct is left open, since the calculated cell, of 40 atoms, is nearly 4 copies of a smaller one, whose bands it folds together.", "The remaining notes are on the crystal's structure and ground state.", "The magnetic order is undecided, since the lowest states are too close to rank with confidence.", "A distortion to a lower symmetry shifts atoms by up to 0.04 Å, which is averaged out in the structure that is given.", "The ground state leaves out spin–orbit coupling, which is strong on Rh, and can change or remove the moments, and with them the order and any gap.", "The bands, in both functionals, are those of the cell of 40 atoms that gives the energy. It is made of copies or near copies of a smaller one, of 10 atoms, but a fresh r²SCAN run in that ended 1.2 meV per atom higher, with a gap of 0.29 eV on its own k-mesh. Such a difference can come from another state of the electrons, from a slight distortion that is lost, or from the k-mesh.", "A further r²SCAN start on the same structure and k-points, with the DFT code's light search for a lower state, ended at the same energy, as far as two builds can be compared. That search tries few states, and is no full test of this one's stability, so there may be a lower one, with other bands."]}, "run_times": {"this_property": ["HSE06 single point with band energies (40 atoms, 12 k-points, bands at 5 k-points, spin-polarised): 10 min on 32 vCPUs (Intel Xeon).", "PBEsol+U single point, 6 runs (40 atoms, 4 k-points, spin-polarised): 13 to 25 s each on 16 vCPUs (Intel Xeon), summing to 1.7 min.", "PBEsol+U search for the lowest filling of the orbitals (40 atoms, 4 k-points, spin-polarised, light settings): 4.1 min on 16 vCPUs (Intel Xeon).", "HSE06 single point with band energies (40 atoms, 12 k-points, bands at 5 k-points, spin-polarised): 19 min on 32 vCPUs (Intel Xeon).", "Together these used 17 vCPU-hours."]}}